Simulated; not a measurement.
{"formula": "LaNi4As2", "space_group": "R-3m", "property": "orbital make-up of the electronic states", "method": {"name": "r²SCAN, with Löwdin's projections of the states", "program": "our DFT code", "known_error": "In our tests on 61 crystals, our DFT code and VASP agreed within 0.05 eV on a centre and 1 point on a share nine times in ten, but another choice of orbitals often changes a share by 10 to 60% of itself, and typically moves a centre by 0.1 eV, or by 0.3 for an early metal's d and 0.7 for a metal's p."}, "notes": ["Our DFT code projects the states on free atoms' orbitals, made orthogonal by Löwdin's method, and our own script averages over energy, so counts and shares are approximate.", "A shell's centre is the mean energy of the middle 80% of its filled states, over all its element's atoms, and its marks are the means around their 10% and 90% points. Its count includes its share of the bonds, so a formally empty shell has one too.", "Energies are from the Fermi level, and states are counted down to −12 eV, or −17 for La 5d, As 4s and As 4p. A shell may have gaps between its marks, so its centre is a mean and needn't be a level. Weight in a distant band can pull a mark far out, and the centre too.", "Densities of states are of both spins, and are converged to about 5%, except beside narrow peaks and in dips. Those at the Fermi level are averaged over about 0.1 eV, so beside a steep edge they take in its tail.", "The rest of the states lies in shells that aren't named, such as most elements' outer s, or in no orbital, as between the atoms. Most metals' empty p shells aren't projected on, so their neighbours' counts and shares take in part of that weight.", "The d shell of La is wide enough to take in part of the neighbours' states, so its weight in the filled states and at the Fermi level can be too high.", "The f shell of La is empty in the free atom, so its count is mixed in from other states, and its weight in the filled states and at the Fermi level depends much on the projection."], "structure": {"cell": {"a": 4.011, "c": 22.952}, "sites": [["La", "3a", 0, 0, 0], ["Ni", "6c", 0, 0, 0.1433], ["Ni", "6c", 0, 0, 0.4414], ["As", "6c", 0, 0, 0.2447]], "relaxed_in": "r²SCAN", "starting_structure": "a calculated one from the Alexandria database"}, "values": {"filled_shells": {"La 5d": {"electrons_per_atom": 2.3, "centre_eV": -2.89, "lower_mark_eV": null, "upper_mark_eV": -0.5}, "La 4f": {"electrons_per_atom": 0.2, "centre_eV": -1.86, "lower_mark_eV": -5.0, "upper_mark_eV": -0.4}, "Ni 3d": {"electrons_per_atom": 8.9, "centre_eV": -1.94, "lower_mark_eV": -3.8, "upper_mark_eV": -0.7}, "As 4s": {"electrons_per_atom": 1.5, "centre_eV": -12.23, "lower_mark_eV": -12.8, "upper_mark_eV": -8.6}, "As 4p": {"electrons_per_atom": 3.8, "centre_eV": -4.56, "lower_mark_eV": -6.5, "upper_mark_eV": -1.5}}, "states_at_the_fermi_level_per_eV_per_atom": 0.59, "mean_states_per_eV_per_atom_in_ranges_from_the_fermi_level": {"−1.5 to 0 eV": 1.52, "−0.3 to 0 eV": 0.59, "0 to 0.3 eV": 0.61, "0 to 1.5 eV": 0.47}, "shares_at_the_fermi_level_percent": {"Ni 3d": 68, "La 5d": 12, "As 4p": 12, "La 4f": 1, "As 4s": 1, "the rest": 6}, "states_at_the_fermi_level_per_eV_per_atom_of_its_element": {"La 5d": 0.48, "La 4f": 0.051, "Ni 3d": 0.7, "As 4s": 0.024, "As 4p": 0.24}}, "ground_state": {"method": "r²SCAN", "program": "our DFT code", "energy_above_hull_meV_per_atom": 62, "magnetic_order": "none"}, "notes_on_the_results": {"notes": ["Part of La 5d lies far down, among the s bands, which pull its lower mark down to −9.0 eV, so that isn't given as a value.", "Within 1.5 eV of the Fermi level the density of states, per eV and atom and averaged over about 0.1 eV, is highest (3.43) at −1.05 eV. It stays above half of that from −1.38 to −0.93 eV. Within 1.5 eV of the Fermi level it is lowest (0.11) at the upper end of that range."]}, "run_times": {"this_property": ["Our DFT code, r²SCAN single point with density of states (7 atoms, 10×10×10 k-mesh, 19×19×19 k-mesh for the density of states): 33 s on 16 vCPUs (AMD EPYC)."]}}